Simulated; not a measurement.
{"formula": "GeAsTe3", "space_group": "P-31m", "property": "spin–orbit splittings at the band edges", "method": {"name": "r²SCAN with spin–orbit coupling", "program": "dft", "known_error": "In our tests on 11 semiconductors with no atom heavier than tellurium, r²SCAN's split-off energies were typically 5% under the measured ones (in Carrier and Wei, arXiv:cond-mat/0403409), while its gaps are usually too narrow, and its spin splittings have had only one test against measurement (Sakano et al., arXiv:1205.3005)."}, "notes": ["The bands, and so the gap, were made self-consistent with spin–orbit coupling, with no atom moved.", "The crystal has an inversion, which with time reversal keeps every level twofold, so no band's spins are split.", "Coordinates of k are in the reciprocal axes of the conventional cell."], "caution": "The crystal's structure or ground state is in some doubt; see the notes after the results.", "values": {"r²SCAN_gap_without_the_coupling_eV": 0.44, "r²SCAN_gap_with_the_coupling_eV": 0.34, "valence_top_at": "near k = (0.09, 0.09, 0.41)", "conduction_bottom_at": "A", "valence_spin_splitting_meV": 0, "valence_spin_splitting_coefficient_α_eV_Å": 0, "conduction_spin_splitting_meV": 0, "conduction_spin_splitting_coefficient_α_eV_Å": 0}, "structure": {"cell": {"a": 7.033, "c": 7.112}, "sites": [["Ge", "2e", 0, 0, 0.1668], ["As", "2c", "1/3", "2/3", 0], ["Te", "6k", 0.355, 0, 0.2624]], "relaxed_in": "r²SCAN+rVV10", "starting_structure": "a guess, made by putting other elements into another crystal's structure, and relaxing or resizing it with learned potentials"}, "ground_state": {"method": "r²SCAN+rVV10", "program": "dft", "energy_above_hull_meV_per_atom": 15, "magnetic_order": "none"}, "notes_on_the_results": {"notes": ["Without the coupling, neither edge is a threefold level that lies clear of the other bands, so no split-off energy is given.", "The remaining notes are on the crystal's structure and ground state.", "In r²SCAN+rVV10, a gap as narrow as this crystal's is often half the real one, or less."]}, "run_times": {"this_property": ["r²SCAN single point, 2 runs (10 atoms): 7 s (4×4×4 k-mesh) and 9 s (150 k-points) on 4 vCPUs (AMD EPYC).", "r²SCAN single point with band energies (10 atoms, 81 k-points, bands at 66 k-points): 8 s on 16 vCPUs (AMD EPYC).", "r²SCAN single point with band energies, 4 runs (10 atoms, 81 k-points): from 9 s to 11 s (both of those: bands at 21 k-points) on 4 vCPUs (AMD EPYC), summing to 39 s.", "r²SCAN+SOC single point with band energies (10 atoms, 4×4×4 k-mesh, with a search for the band edges over many further k-points): 12 s on 16 vCPUs (AMD EPYC).", "Together these used 9.0 vCPU-minutes."]}}